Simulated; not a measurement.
{"formula": "Cs8Br3Cl4F", "space_group": "C2/m", "property": "effective masses", "method": {"name": "r²SCAN+rVV10 without spin–orbit coupling or phonons, as the bare bands' conductivity masses, averaged over each edge's carriers at 300 K", "program": "The DFT code and BoltzTraP2 26.3.1", "known_error": "We have no test on bands as narrow as its holes', whose masses depend strongly on the functional, and whose real carriers often hop as small polarons, while in our tests the electrons' masses of 12 semiconductors were 8% off HSE06's."}, "notes": ["A carrier's mass is the harmonic mean over directions.", "The distance to the next band is the least at one k-point, among the states within 0.1 eV of the edge.", "A density-of-states mass gives the effective density of states at 300 K, and can lie under the conductivity mass where a band isn't parabolic.", "Values are capped at 50 mₑ. A heavier mass is only rough, and the interpolation's noise can make it far too light.", "The calculated cell is nearly 4 copies of a smaller one. That folds the bands, so the next band can be the same one, brought from another wavevector.", "The remaining notes are on the crystal's structure and ground state.", "The gap of a halide in r²SCAN+rVV10 is typically 25 to 35% too narrow, by our tests."], "structure": {"cell": {"a": 16.999, "b": 9.83, "c": 9.79, "beta": 125.2}, "sites": [["Cs", "4i", 0.2571, 0, 0.7489], ["Cs", "4i", 0.2545, 0, 0.2635], ["Cs", "8j", 0.004, 0.2727, 0.2392], ["Br", "2a", 0, 0, 0], ["Br", "4e", 0.25, 0.25, 0], ["Cl", "2c", 0, 0, 0.5], ["Cl", "2d", 0, 0.5, 0.5], ["Cl", "4f", 0.25, 0.25, 0.5], ["F", "2b", 0, 0.5, 0]], "relaxed_in": "r²SCAN+rVV10", "starting_structure": "a calculated one from the Alexandria database"}, "values": {"electron_mass_mₑ": 0.41, "electron_density_of_states_mass_mₑ": 0.4, "effective_density_of_conduction_states_at_300_K_per_cm3": 6.4e+18, "distance_to_the_next_conduction_band_eV": 0.31, "hole_mass_mₑ": 30, "hole_masses_by_direction_mₑ": {"at 11° from c": 17, "along b": 45, "at 11° from the normal to the bc plane": "over 50"}, "hole_density_of_states_mass_mₑ": 13, "effective_density_of_valence_states_at_300_K_per_cm3": 1.1e+21, "distance_to_the_next_valence_band_eV": 0.0}, "ground_state": {"method": "r²SCAN+rVV10", "program": "dft", "energy_above_hull_meV_per_atom": 71, "magnetic_order": "none"}, "notes_on_the_results": {"notes": ["Holes: 16.7 mₑ at 11° from c, 45.0 along b and 51 at 11° from the normal to the bc plane, with a harmonic mean of 29.5. Their density-of-states mass, with all bands and valleys, is 12.8 mₑ. At the edge's own wavevector, the next band lies 0.05 eV lower. Among the states within 0.1 eV of the edge, that vertical distance falls to zero."]}, "run_times": {"this_property": ["r²SCAN+rVV10 single point with band energies, 6 runs (16 atoms, 16 k-points): from 13 s (bands at 23 k-points) to 67 s (bands at 320 k-points) on 16 vCPUs, summing to 2.9 min.", "BoltzTraP2, band interpolation and Boltzmann transport (16 atoms, 16 bands, 322 irreducible k-points): 17 s on 4 vCPUs (AMD EPYC).", "Together these used 47 vCPU-minutes."]}}